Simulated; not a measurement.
{"property": "migration barrier, by several methods", "host": "ZrO2", "host_structure": "monoclinic", "defect": "interstitial Zn", "charge": 0, "unpaired_electrons": 0, "definition": "The highest point of the lowest path that was found on which the guest can travel without end in at least one direction, counted from the defect's lowest form (a form is a relaxed local minimum), at a fixed charge and spin. As for diffusion in equilibrium, the path needn't pass through that form, though a guest that starts there has to get out of it first. The guest may take a host atom's site while that atom stays beside it (within 3.3 Å for the lowest form, unless the path has a lower one, and about 4.7 Å on the way, or 0.3 Å more in the larger cell). It leaves out the energy to form the defect, and any trapping at others. That path is r²SCAN's, for travel at least along [0 1 0], by a path that became the lowest only with the final single points. A rough first look in r²SCAN tried the charges +2 and 0. This one was taken as the lowest of those over part of the gap. It needn't be the stable one at a given Fermi level.", "in_every_method": "The structures are r²SCAN's, in fixed supercells on the host's r²SCAN lattice, and the other methods' values are at those. A method shares the doubts of those that it builds on. There is no zero-point, thermal or spin–orbit term, and the two functionals have no added dispersion term. The values are for supercells with no spin polarisation, and a state with opposite moments on two parts of the defect can be lower.", "check_against_measurements": "The only measured barriers of interstitials in oxides were of H, Li and He in TiO₂, SnO₂ and In₂O₃. The methods agreed far better with each other than with those. The search can miss a lower form or path, which no later method would mend, and a measured barrier can include trapping or be along a harder direction.", "methods": [{"method": "r²SCAN", "program": "dft", "how": "Plane-wave PAW DFT, on the host's r²SCAN lattice, with the supercell fixed and all atoms free. Forms were relaxed from many starts and joined by climbing-image elastic bands, in r²SCAN at 420 eV, in 96 sites with one mean-value k-point. The search then went on from its low forms and hops in 240 sites with the Γ point. In all it took 138 relaxations and 85 bands in r²SCAN. r²SCAN's barrier is from single points on the deciding structures, at 520 eV with one mean-value k-point. Those runs were made earlier, and aren't among the times below.", "known_error": "It missed 5 measured barriers in oxides by 0.42 eV on average (at worst 1.16 too low).", "barrier_eV": 2.67}, {"method": "HSE06", "program": "dft", "how": "r²SCAN's value, plus the change from r²SCAN to HSE06 in self-consistent single points, in 96 sites at 520 eV with one mean-value k-point.", "known_error": "It missed 5 measured barriers in oxides by 0.44 eV on average (at worst 1.17 too low).", "barrier_eV": 2.72}, {"method": "RPA+ on r²SCAN's orbitals", "program": "dft", "how": "r²SCAN's value, plus the change from r²SCAN to exact exchange with random-phase correlation and a local short-range correction, evaluated once on r²SCAN's orbitals. That is for the whole cell of 96 sites at 500 eV, without the cores' correlation, at the one k-point (½, ½, 0).", "known_error": "It missed 5 measured barriers in oxides by 0.47 eV on average (at worst 1.16 too low). Another k-point moved its change by up to 0.24 eV in a test with a small gap, and by 0.03 or less in four others.", "doubts": ["Some of these results are doubtful; see the notes after them."], "barrier_eV": 2.73, "each_run_with_its_scf": ["28.8 minutes on 32 vCPUs, with 25 GiB", "30.2 minutes on 32 vCPUs, with 25 GiB"], "notes_on_the_results": {"doubts": ["r²SCAN's gap at that k-point is only 0.29 eV in one structure, and the RPA is unsure at small gaps."]}}, {"method": "RPA+ on HSE06's orbitals", "program": "dft", "how": "HSE06's value, plus the change from HSE06 to exact exchange with random-phase correlation and a local short-range correction, evaluated once on HSE06's orbitals. That is for the whole cell of 96 sites at 500 eV, without the cores' correlation, at the one k-point (½, ½, 0).", "known_error": "It missed 5 measured barriers in oxides by 0.47 eV on average (at worst 1.16 too low). Other k-points moved its change by up to 0.05 eV in five hops in Si and Ge.", "barrier_eV": 2.79, "each_run_with_its_scf": ["40.9 minutes on 32 vCPUs, with 37 GiB", "36.5 minutes on 32 vCPUs, with 37 GiB"]}, {"method": "CCSD(T) embedded in RPA+", "program": "dft", "how": "The value in RPA+ on HSE06's orbitals, plus the change when coupled cluster with singles, doubles and perturbative triples replaces it for a region around the defect, in the same cell and at the same k-point. It keeps about 8 to 11 virtual natural orbitals for each occupied one, with an MP2 correction for more. The rest of the crystal stays in RPA+.", "known_error": "It missed 5 measured barriers in oxides by 0.46 eV on average (at worst 1.13 too low). A larger region or more virtual orbitals moved it by up to 0.03 eV in five simple closed-shell hops.", "why_null": "It wasn't run, since a region of whole shells, with all the nearest neighbours of the atoms that change, would have over about 48 occupied orbitals, the limit that was set for these machines' memory.", "barrier_eV": null}], "structures": {"about": "r²SCAN's places in the smaller cell, in Å, of the atoms near the change, at the minimum and then at the saddle, where like atoms are paired by nearness. The saddle needn't lie beside the minimum, so the arrows needn't show a single hop, and an atom's periodic image may be nearer to the guest than the place that is shown.", "unit_cell_ang": [[5.154, 0.0, 0.0], [0.0, 5.226, 0.0], [-0.872, 0.0, 5.259]], "supercell_ang": [[-1.744, 0.0, 10.518], [9.436, 0.0, 5.259], [-0.872, 10.451, 5.259]], "atoms": ["Zn 0.00 0.00 0.00 → -0.18 -0.19 -1.50", "Zr -0.03 -0.47 -3.02 → 0.78 -0.20 -4.21", "O 0.93 -1.25 -1.21 → 1.05 -1.42 -0.94", "O -1.09 1.11 -1.68 → -1.26 1.28 -1.70", "O 1.22 1.47 -0.09 → 1.16 1.39 -0.07", "O 1.15 -1.96 -3.75 → 1.14 -2.08 -3.66", "O 1.71 0.65 -2.71 → 1.73 0.61 -2.65", "O -0.73 1.04 -4.35 → -0.76 1.12 -4.43", "O -1.60 -1.54 -1.95 → -1.68 -1.56 -1.90", "O 2.09 1.53 -5.34 → 1.94 1.34 -5.18", "O 1.52 -1.09 -6.30 → 1.46 -1.02 -6.10", "O -1.21 -1.50 -4.58 → -1.08 -1.45 -4.70", "O -1.72 1.19 0.95 → -1.67 1.11 0.92", "Zr -1.04 -0.47 2.31 → -1.00 -0.43 2.23", "Zr -0.55 -2.58 -0.23 → -0.54 -2.58 -0.24", "O 0.76 0.63 2.53 → 0.76 0.65 2.62", "Zr -2.74 -0.03 -0.70 → -2.77 -0.04 -0.70", "Zr 2.61 -0.03 -0.86 → 2.56 -0.07 -0.72", "O 0.14 -2.14 1.73 → 0.19 -2.02 1.71", "Zr -0.58 2.73 -0.32 → -0.53 2.67 -0.30", "O -2.34 -1.57 0.75 → -2.28 -1.54 0.75", "Zr 0.35 -2.64 -5.61 → 0.34 -2.78 -5.66", "Zr 3.25 -0.02 -6.05 → 3.37 -0.03 -6.09", "Zr 0.35 2.60 -5.59 → 0.30 2.68 -5.63", "O -0.34 1.11 -6.96 → -0.32 1.12 -7.00", "Zr -1.89 -0.03 -5.99 → -1.92 -0.02 -6.04"]}, "run_times": ["r²SCAN single point, in the DFT code, 2 runs (97 atoms): 12 to 13 s each on 16 vCPUs (AMD EPYC).", "HSE06 single point, in the DFT code, 2 runs (97 atoms): 64 to 92 s each on 16 vCPUs (AMD EPYC).", "RPA+ single point on r²SCAN's orbitals, in the DFT code, 2 runs (97 atoms): 1,731 to 1,811 s each on 32 vCPUs (AMD EPYC).", "RPA+ single point on HSE06's orbitals, in the DFT code, 2 runs (97 atoms): 2,193 to 2,458 s each on 32 vCPUs (AMD EPYC)."]}